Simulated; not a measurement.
{"material": "Fm-3m TaC(100) on I4/mmm TiAl₃(001)", "family": "joints between two conductors", "design": {"substrate": "TiAl3", "film": "TaC", "fit": 1}, "method": "One abrupt interface between two stoichiometric slabs in vacuum, at 0 K, with the film strained to the substrate. Indices are on the axes of each space group's standard setting. Each crystal was relaxed beforehand in r²SCAN+rVV10 in VASP. The learned potential PET-MAD ranked its faces and endings, and with D3 chose the arrangement, and but for magnetic metals and some other magnets set the film's thinning and inner displacements and each slab's far face, which DFT holds as they are. r²SCAN+rVV10 in our DFT code (PAW, 480 eV, dipole correction) relaxed up to 6 Å on each side of the interface, and the same atoms of each slab alone, for up to three pairs of endings. The values are those of the pair with the highest work of separation less the cost of its two cuts, which is the potential's less what the bare slabs gain in DFT.", "check_against_measurements": {"summary": "The works were compared with published values for 30 pairs. The 6 pairs of solid elements, whose values rest on estimated surface energies, were 0.27 J/m² off (root mean square), but the 24 of a metal on a carbide, nitride or boride, mostly measured as liquid drops and then raised by 28% (the median by which the solid metals' calculated surface energies exceed their liquids' measured surface tensions), were 1.3 J/m² too high on average, and their differences hardly beat predicting none (1.15 against 1.26 J/m²). The work functions of 41 faces, nearly all of elements, were 0.31 eV off, and 0.11 eV too low on average. Works between other compounds, and the distance, are unchecked. About a fifth of the library was added after this comparison: most of its magnets, ordered alloys and semimetals, every crystal of over 24 atoms, and those with Pr, Nd or a noble gas.", "properties": {"work of separation": {"bar": "missed, with an error in a change of 1.18 J/m², against a bar of 0.45 and 1.44 for predicting no change", "least_change_taken_as_resolved": "1.45 J/m²"}, "contact potential": {"bar": "missed, with an error in a change of 0.41 eV, against a bar of 0.30 and 0.82 for predicting no change", "least_change_taken_as_resolved": "0.45 eV"}}}, "warnings": ["Nothing tests how far the two crystals would react in time, or whether this interface could be grown. Other faces, endings or oxygen contents can give very different values."], "substrate": {"formula": "TiAl3", "space_group": "I4/mmm", "lattice_lengths_A": [3.816, 3.816, 8.548], "face": "(001)", "cells_in_the_ending": 1, "outer_planes_before_relaxing": "TiAl, Al₂ at 2.1 Å", "on_the_relaxed_bare_face": "each element's outermost atom lies at a depth of 0.0 Å for Al and 0.1 Å for Ti", "bare_work_function_eV": 4.35}, "film": {"formula": "TaC", "space_group": "Fm-3m", "lattice_lengths_A": [4.455, 4.455, 4.455], "face": "(100)", "cells_in_the_ending": 1, "outer_planes_before_relaxing": "TaC, TaC at 2.2 Å", "on_the_relaxed_bare_face": "each element's outermost atom lies at a depth of 0.0 Å for C and 0.2 Å for Ta", "note": "The lattice lengths are the unstrained crystal's, and the bare levels the strained film's.", "bare_work_function_eV": 3.66}, "fit": "8 cells of TaC(100) on 5 of TiAl₃(001), with [010] along [120], in 72.8 Å² and 156 atoms; the film is strained by −4.2% and −4.2% in the plane and +1.1% along its normal", "values": {"work_of_separation_J_per_m2": 2.74, "shortest_distance_across_A": 2.18, "contact_potential_eV": -0.69}, "standard_errors": {}, "definitions": {"work_of_separation_J_per_m2": "The energy to part the interface into two relaxed slabs, with the film still strained.", "shortest_distance_across_A": "The shortest distance between an atom of the substrate and one of the film.", "contact_potential_eV": "The film's work function less the substrate's, on the bare faces that join."}, "search": ["the learned potential PET-MAD, with D3's dispersion, relaxed 32 placings of 2 pairs of endings, and has a work of separation of 2.96 J/m² for this one", "TiAl₃ ends, before relaxing and in one cell of its face, in TiAl, Al₂ at 2.1 Å", "TaC ends, before relaxing and in one cell of its face, in TaC, TaC at 2.2 Å"], "other_endings": ["in the same DFT with TiAl₃ ending in Al₂, TiAl at 2.1 Å, which ranks 1.02 J/m² behind: contact potential −0.57 eV and work of separation 1.70 J/m², with a bare work function of 4.23 eV for TiAl₃ and C–Al nearest across (its joined cell's furthest atom, of Al, moved 0.28 Å)"], "bonding": "shortest distance across 2.18 Å (C–Al, the film's atom first); contacts within 1.17 times their covalent radii and 0.7 Å of both atoms' shortest: C–Al 6.9 per nm² at 2.18–2.20 Å, C–Ti 12.4 per nm² at 2.21–2.45 Å, Ta–Ti 5.5 per nm² at 2.68 Å, Ta–Al 5.5 per nm² at 2.81 Å", "structure": {"cell_A": [[3.816, 7.631, 0.0], [-7.631, 3.816, 0.0], [0.0, 0.0, 38.4]], "symbols": "Al Al Ti Al Al Al Ti Al Al Al Ti Al Al Al Ti Al Al Al Ti Al Al Al Ti Al Al Al Ti Al Al Al Ti Al Al Al Ti Al Al Al Ti Al Al Al Ti Al Al Al Ti Al Al Al Ti Al Al Al Ti Al Al Al Ti Al Ta C Ta C Ta C Ta C Ta C Ta C Ta C Ta C Ta C Ta C Ta C Ta C Ta C Ta C Ta C Ta C Ta C Ta C Ta C Ta C Ta C Ta C Ta C Ta C Ta C Ta C Ta C Ta C Ta C Ta C Ta C Ta C Ta C Ta C Ta C Ta C Ta C Ta C Ta C Ta C Ta C Ta C Ta C Ta C Ta C Ta C Ta C Ta C", "substrate_atoms": 60, "positions_from_the_learned_potential_A": [[-1.91, 7.63, 7.05], [0.0, 5.72, 7.05], [0.0, 7.63, 9.09], [-1.91, 5.72, 9.15], [-0.0, 5.72, 11.23], [-1.91, 7.63, 11.23], [-1.9, 5.72, 13.35], [-0.0, 7.66, 13.34], [-1.91, 7.68, 15.48], [-0.0, 5.72, 15.33], [-3.59, 4.05, 17.72], [-1.61, 5.69, 17.41], [-5.73, 3.82, 7.05], [-3.82, 1.91, 7.05], [-3.81, 3.81, 9.09], [-1.91, 9.54, 9.15], [-0.0, 9.54, 11.23], [-5.72, 3.82, 11.23], [-1.91, 9.55, 13.35], [-3.79, 3.82, 13.34], [-5.72, 3.82, 15.33], [-3.79, 1.98, 15.51], [-3.82, 7.63, 17.67], [-1.88, 9.84, 17.41], [1.91, 3.82, 7.05], [-3.82, 5.72, 7.05], [-3.81, 7.63, 9.09], [-5.72, 5.72, 9.15], [-3.82, 5.72, 11.23], [1.91, 3.82, 11.23], [-5.72, 5.71, 13.35], [-3.82, 7.63, 13.36], [-5.73, 7.58, 15.48], [-3.76, 5.72, 15.48], [3.59, 7.39, 17.72], [-5.75, 5.42, 17.41], [1.91, 7.63, 7.05], [-3.82, 9.54, 7.05], [-3.81, 11.45, 9.09], [1.91, 5.72, 9.15], [-3.82, 9.54, 11.23], [1.91, 7.63, 11.23], [1.9, 5.72, 13.35], [3.79, 7.63, 13.34], [1.83, 7.66, 15.51], [-3.87, 9.54, 15.48], [0.24, 3.59, 17.72], [1.6, 5.75, 17.41], [-1.91, 3.82, 7.05], [0.0, 1.91, 7.05], [0.0, 3.81, 9.09], [-1.91, 1.91, 9.15], [-0.0, 1.91, 11.23], [-1.91, 3.82, 11.23], [-1.91, 1.91, 13.39], [0.0, 3.79, 13.34], [-1.84, 3.78, 15.51], [-0.03, 1.83, 15.51], [-0.24, 7.85, 17.72], [-1.91, 1.91, 17.95], [-0.95, 8.59, 31.08], [-3.82, 2.86, 31.35], [-2.87, 9.54, 28.91], [-0.96, 8.58, 28.99], [-0.96, 8.58, 26.71], [-1.91, 6.67, 26.71], [-2.86, 9.53, 24.45], [-0.96, 8.58, 24.42], [-0.95, 8.55, 22.13], [-2.85, 9.53, 22.18], [-2.83, 9.55, 19.97], [-0.92, 8.5, 19.8], [-2.86, 4.77, 31.08], [-1.91, 6.68, 31.35], [-4.77, 5.72, 28.91], [-2.87, 4.77, 28.99], [-2.86, 4.77, 26.71], [-3.82, 2.86, 26.71], [-4.77, 5.73, 24.45], [-2.87, 4.77, 24.43], [-2.9, 4.77, 22.13], [-4.79, 5.73, 22.18], [-4.81, 5.72, 19.97], [-2.95, 4.73, 19.8], [-0.0, 5.72, 31.08], [0.95, 7.63, 31.35], [-1.91, 6.67, 28.91], [-0.01, 5.72, 28.99], [-0.0, 5.72, 26.71], [-0.96, 3.81, 26.71], [-1.92, 6.67, 24.45], [-0.0, 5.72, 24.47], [-0.0, 5.72, 22.3], [-1.92, 6.66, 22.18], [-1.9, 6.64, 19.97], [-0.0, 5.72, 18.86], [2.86, 6.68, 31.08], [-0.0, 0.95, 31.35], [0.95, 7.63, 28.91], [2.86, 6.67, 28.99], [2.86, 6.67, 26.71], [1.91, 4.77, 26.71], [0.95, 7.63, 24.46], [2.86, 6.68, 24.43], [2.89, 6.68, 22.13], [0.97, 7.62, 22.22], [1.04, 7.58, 20.03], [2.95, 6.71, 19.8], [-1.91, 1.91, 31.08], [-0.96, 3.81, 31.35], [-3.82, 2.86, 28.91], [-1.91, 1.91, 28.99], [-1.91, 1.9, 26.71], [0.95, 7.63, 26.71], [-3.82, 2.86, 24.46], [-1.91, 1.91, 24.5], [-1.91, 1.91, 22.27], [-3.83, 2.84, 22.22], [-3.86, 2.77, 20.03], [-1.91, 1.91, 20.08], [0.95, 2.86, 31.08], [1.91, 4.77, 31.35], [-0.96, 3.81, 28.91], [0.95, 2.86, 28.99], [0.95, 2.86, 26.71], [-0.0, 0.95, 26.71], [-0.96, 3.81, 24.46], [0.95, 2.86, 24.43], [0.95, 2.9, 22.13], [-0.98, 3.82, 22.22], [-1.05, 3.86, 20.03], [0.91, 2.95, 19.8], [-3.82, 7.63, 31.08], [-2.86, 9.54, 31.35], [1.9, 4.77, 28.91], [-3.82, 7.63, 28.99], [-3.82, 7.63, 26.71], [-4.77, 5.72, 26.71], [1.91, 4.77, 24.45], [-3.82, 7.63, 24.42], [-3.82, 7.63, 22.13], [1.91, 4.79, 22.18], [1.89, 4.81, 19.97], [-3.82, 7.63, 19.82], [-5.72, 3.82, 31.08], [-4.77, 5.72, 31.35], [-0.01, 0.95, 28.91], [-5.73, 3.81, 28.99], [-5.72, 3.81, 26.71], [-2.86, 9.54, 26.71], [-0.0, 0.95, 24.46], [-5.73, 3.81, 24.47], [-5.73, 3.81, 22.3], [0.0, 0.97, 22.22], [0.04, 1.04, 20.03], [-5.72, 3.82, 18.86]], "relaxed_positions_A": [[-1.91, 7.63, 7.05], [0.0, 5.72, 7.05], [0.0, 7.63, 9.09], [-1.91, 5.72, 9.15], [-0.0, 5.72, 11.23], [-1.91, 7.63, 11.23], [-1.9, 5.73, 13.36], [-0.0, 7.65, 13.34], [-1.9, 7.69, 15.51], [-0.0, 5.72, 15.34], [-3.59, 4.04, 17.74], [-1.6, 5.68, 17.43], [-5.73, 3.82, 7.05], [-3.82, 1.91, 7.05], [-3.81, 3.81, 9.09], [-1.91, 9.54, 9.15], [-0.0, 9.54, 11.23], [-5.72, 3.82, 11.23], [-1.91, 9.55, 13.36], [-3.79, 3.82, 13.35], [-5.72, 3.81, 15.34], [-3.79, 1.97, 15.51], [-3.82, 7.63, 17.71], [-1.87, 9.84, 17.43], [1.91, 3.82, 7.05], [-3.82, 5.72, 7.05], [-3.81, 7.63, 9.09], [-5.72, 5.72, 9.15], [-3.82, 5.72, 11.23], [1.91, 3.82, 11.23], [-5.72, 5.71, 13.36], [-3.82, 7.63, 13.39], [-5.73, 7.57, 15.51], [-3.76, 5.72, 15.51], [3.59, 7.4, 17.74], [-5.77, 5.42, 17.43], [1.91, 7.63, 7.05], [-3.82, 9.54, 7.05], [-3.81, 11.45, 9.09], [1.91, 5.72, 9.15], [-3.82, 9.54, 11.23], [1.91, 7.63, 11.23], [1.9, 5.72, 13.36], [3.79, 7.63, 13.35], [1.85, 7.66, 15.51], [-3.88, 9.55, 15.51], [0.23, 3.59, 17.74], [1.6, 5.77, 17.43], [-1.91, 3.82, 7.05], [0.0, 1.91, 7.05], [0.0, 3.81, 9.09], [-1.91, 1.91, 9.15], [-0.0, 1.91, 11.23], [-1.91, 3.82, 11.23], [-1.91, 1.91, 13.37], [0.0, 3.79, 13.34], [-1.85, 3.79, 15.51], [-0.03, 1.85, 15.51], [-0.23, 7.85, 17.74], [-1.91, 1.91, 17.97], [-0.95, 8.59, 31.22], [-3.82, 2.86, 31.49], [-2.87, 9.54, 29.05], [-0.96, 8.59, 29.13], [-0.95, 8.58, 26.85], [-1.91, 6.68, 26.85], [-2.87, 9.54, 24.5], [-0.96, 8.58, 24.57], [-0.95, 8.56, 22.23], [-2.85, 9.53, 22.26], [-2.83, 9.55, 20.06], [-0.92, 8.51, 19.9], [-2.86, 4.77, 31.22], [-1.91, 6.68, 31.49], [-4.77, 5.72, 29.05], [-2.87, 4.77, 29.13], [-2.86, 4.77, 26.85], [-3.82, 2.86, 26.85], [-4.77, 5.72, 24.5], [-2.86, 4.77, 24.57], [-2.88, 4.77, 22.23], [-4.78, 5.73, 22.26], [-4.8, 5.71, 20.06], [-2.94, 4.74, 19.9], [0.0, 5.73, 31.22], [0.95, 7.63, 31.49], [-1.91, 6.68, 29.05], [-0.01, 5.72, 29.13], [-0.0, 5.72, 26.85], [-0.95, 3.82, 26.85], [-1.91, 6.68, 24.5], [-0.0, 5.72, 24.6], [-0.0, 5.72, 22.41], [-1.92, 6.67, 22.26], [-1.89, 6.65, 20.06], [-0.0, 5.72, 18.94], [2.86, 6.68, 31.22], [-0.0, 0.96, 31.49], [0.95, 7.63, 29.05], [2.86, 6.68, 29.13], [2.86, 6.68, 26.85], [1.91, 4.77, 26.85], [0.96, 7.63, 24.54], [2.86, 6.68, 24.57], [2.88, 6.68, 22.23], [0.96, 7.63, 22.31], [1.03, 7.59, 20.09], [2.94, 6.71, 19.9], [-1.91, 1.91, 31.22], [-0.95, 3.82, 31.49], [-3.82, 2.86, 29.05], [-1.91, 1.91, 29.13], [-1.91, 1.91, 26.85], [0.95, 7.63, 26.85], [-3.82, 2.86, 24.54], [-1.91, 1.91, 24.62], [-1.91, 1.91, 22.34], [-3.82, 2.85, 22.31], [-3.86, 2.79, 20.09], [-1.91, 1.91, 20.15], [0.95, 2.86, 31.22], [1.91, 4.77, 31.49], [-0.96, 3.82, 29.05], [0.95, 2.86, 29.13], [0.95, 2.86, 26.85], [-0.0, 0.95, 26.85], [-0.96, 3.82, 24.54], [0.95, 2.86, 24.57], [0.95, 2.88, 22.23], [-0.96, 3.82, 22.31], [-1.03, 3.86, 20.09], [0.92, 2.94, 19.9], [-3.82, 7.63, 31.22], [-2.86, 9.54, 31.49], [1.9, 4.77, 29.05], [-3.82, 7.63, 29.13], [-3.82, 7.63, 26.85], [-4.77, 5.72, 26.85], [1.9, 4.77, 24.5], [-3.82, 7.63, 24.56], [-3.82, 7.63, 22.25], [1.91, 4.78, 22.26], [1.89, 4.8, 20.06], [-3.82, 7.63, 19.92], [-5.72, 3.82, 31.22], [-4.77, 5.73, 31.49], [-0.0, 0.95, 29.05], [-5.73, 3.82, 29.13], [-5.72, 3.82, 26.85], [-2.86, 9.54, 26.85], [0.0, 0.96, 24.54], [-5.72, 3.82, 24.6], [-5.72, 3.82, 22.41], [0.0, 0.96, 22.31], [0.04, 1.03, 20.09], [-5.72, 3.82, 18.94]], "largest_force_eV_per_A": 0.043}, "run_times": ["structure search with the learned potential PET-MAD and D3 (156 atoms): 195 s on 16 vCPUs (AMD EPYC).", "r²SCAN+rVV10 relaxation of a slab in our DFT code, 5 runs (60 to 156 atoms): 20 to 1,158 s each on 16 vCPUs (AMD EPYC, Intel Xeon).", "r²SCAN+rVV10 single point of a slab in our DFT code, 5 runs (60 to 156 atoms): 22 to 364 s each on 16 vCPUs (AMD EPYC, Intel Xeon)."]}